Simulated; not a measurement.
{"formula": "Sr2SeS", "space_group": "R-3m", "property": "band gap under pressure", "method": {"name": "r²SCAN+rVV10, from cells of slightly less and more volume with the shape and atoms relaxed, at 0 K", "program": "dft", "known_error": "In our tests of r²SCAN on nine mostly stiff crystals without moments, the gap's dE/d ln V was on average 1.0 eV from the measured one and its dE/dP 7 meV per GPa, though a soft crystal's error per GPa can be many times that."}, "notes": ["The remaining notes are on the crystal's structure and ground state.", "The gap in r²SCAN+rVV10 is typically 20 to 30% too narrow, by our tests."], "structure": {"cell": {"a": 4.332, "c": 21.243}, "sites": [["Sr", "6c", 0, 0, 0.2473], ["Se", "3a", 0, 0, 0], ["S", "3b", 0, 0, 0.5]], "relaxed_in": "r²SCAN+rVV10", "starting_structure": "a calculated one from the Materials Project"}, "values": {"gap_slope_with_pressure_meV_per_GPa": -43.2, "gap_slope_with_log_volume_eV": 2.17, "least_direct_gap_slope_with_log_volume_eV": 1.89, "hydrostatic_bulk_modulus_GPa": 50.3}, "ground_state": {"method": "r²SCAN+rVV10", "program": "dft", "energy_above_hull_meV_per_atom": 6, "band_gap_eV": 2.64, "magnetic_order": "none"}, "notes_on_the_results": {"notes": ["With 2% less and more volume (steps of 0.02 in ln V), and the shape and atoms relaxed, the pressure changes by +1.05 and −0.96 GPa, which is a bulk modulus of 50.3 GPa. Each 1% of volume changes a by 0.34% and c by 0.33%.", "The r²SCAN+rVV10 gap changes by −45 meV when squeezed and by +42 meV when stretched, so dE/d ln V is 2.17 eV and dE/dP is −43.2 meV per GPa.", "The least direct gap changes by −39 meV when squeezed and by +36 meV when stretched, so its dE/d ln V is 1.89 eV and its dE/dP is −37.5 meV per GPa."]}, "run_times": {"this_property": ["r²SCAN+rVV10 relaxation in a fixed cell, 5 runs (4 atoms, 392 k-points): from 8 s (1 step) to 11 s (2 steps) on 4 vCPUs (AMD EPYC), summing to 47 s.", "r²SCAN+rVV10 single point with band energies, 3 runs (4 atoms, 108 k-points, bands at 39 k-points): 7 to 9 s each on 4 vCPUs (AMD EPYC), summing to 24 s.", "Together these used 4.7 vCPU-minutes."]}}